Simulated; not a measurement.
{"film": "PtSi", "face": "PtSi(011)", "precursor": "Pt(CH3)2(CO)2", "co_reactants": ["Si2H6"], "about": "A calculated cycle of thermal atomic layer deposition (ALD), in growth on one face of the film itself, so it says nothing of nucleation on another material. Its values are calculated, and use a measurement only where they say so. The precursor and the process may never have been tried, and volatility wasn't calculated. * marks an adsorbed species, (g) a gas and (s) a solid. Formulas show which atoms are joined, and no multiple bonds.", "caveat": "In rev-vdW-DF2's tests of this slab with Cl, CO and an adatom, a finer k-mesh than the energies' moved an energy of adsorption by up to 0.02 eV (1.4%), and more held layers by 0.11 eV (9.7%), where the percentages are of those energies' mean size.", "series": ["Thermal ALD on PtSi(011) with Si2H6, in which the metal's precursor changes", "Thermal ALD on PtSi(011) from Pt(CH3)2(CO)2, in which the co-reactant changes", "Thermal ALD from Pt(CH3)2(CO)2 and Si2H6, in which the film or its face changes"], "conditions": "Pt(CH3)2(CO)2 at 10 Pa for 2 s, then Si2H6 at 100 Pa for 10 s, each followed by 5 s in vacuum.", "method": {"slab": "The slab was cut from the crystal at rev-vdW-DF2's lattice (a = 5.657, b = 3.626, c = 5.967 Å), and is 8.2 Å thick, with its lowest 50% of atoms held and Si outermost. In rev-vdW-DF2 it had the lowest surface energy of 37 endings of 9 low-index faces that aren't polar, each in its smallest cell, at chemical potentials midway between those of the film's equilibria with its two neighbouring solids.", "dft": "Plane-wave PAW DFT in our DFT code. Each adsorbed fragment and each step was calculated alone on a slab about 11 to 14 Å wide. Learned potentials proposed poses and paths, and rev-vdW-DF2 gave the structures and the adsorbates' harmonic vibrations. r²SCAN+rVV10, optB88-vdW and RPBE are single points on those. optB88-vdW is close kin to rev-vdW-DF2, so their agreement shows little. RPBE has no dispersion, and can leave a molecule unbound on those structures, which acts as a false barrier to its landing, so its kinetics means little for bulky precursors.", "network": "The steps were listed by rule: the loss of each ligand, the scissions of small fragments, chosen transfers of H and of ligands, and the ways to volatile products. A step outside that list may be faster. A metal complex or silane that any of our cycles doses is taken only in the pose in which it lands, even where a step makes it on the face. Some have a form that is lower by 0.2 to about 2 eV, so such a step can be far too slow. No step here joins C* to C2*, which can matter. ", "rates": "Harmonic transition-state theory, on the adsorbates' own modes less a saddle's lowest, with those under 50 cm⁻¹ raised to that, and ideal gases with their full entropy. There's no tunnelling, and equivalent paths count once. Diffusion and a molecule's landing in its adsorbed state are assumed to have no barrier. An atom joins or leaves a solid, with no barrier, as a bare adatom. On a flat face a lone one usually lies well above the solid, so the last ligand may leave more easily at a real step or island. A metal atom can also do so with one of the face's O, as at a kink, and in a further run with one halogen. Either can give etching, which may or may not be real. Where DFT's layers of a compound film's own elements, or of Al or Zn, gather into islands, atoms also pass straight between those and the solids, which can speed etching as well as growth, though a step's values are a lone adatom's. Other atoms first have to leave theirs.", "simulation": "Our own mean-field rate equations, with 15 sites a nm² and nothing fitted to measurements, ran from the clean face for up to 100 cycles. Residues can go on building up for thousands, so even a growth that isn't marked as still changing may later fall, or stop. By-products never return, one with a metal, Si or B but no C or H leaves no faster than its vapour pressure in that functional allows (where it isn't also a reactant, and the calculated solids and 100 Pa of O2 can make it up; RPBE's is often many powers of ten above the others', and can give false etching), and the face keeps its structure. In a cycle, residues stay on top and block the face, and a solid that their chemical potentials favour is only noted. The precursor was also run by itself, on the steps that all its cycles on this face share, and once more with its metal's carbides, nitrides, oxides and phosphides free to grow and one atomic layer of the film within reach. Any carbon of its own can also become graphite, with no barrier, in a third such run, and in no other. In those three its own O, and its N except on a nitride, are crowded as its other fragments are. No other solid has a surface of its own, so the model can miss the growth of an oxide that ends a real window. The cycles ended sooner only where they repeated exactly, or were very slow to integrate. Any others are marked as still changing if their deposit varied by over 5% plus 0.005 atoms a nm² in the last 30, unless they swing. A swing's mean can depend on the time steps. The metal and each calculated compound of the film's two elements can grow, with no barrier to nucleation or to mixing, though a bare metal atom reaches a compound only through its pure solid, and one atomic layer of the earlier film can react in each cycle, or in the whole of a reactant's run by itself. Many windows rest on that depth. Pt2Si3 is left out, as it's unstable to PtSi and Si at 300 °C in all four functionals. Si or B that nothing takes up stays adsorbed, so its dose limits itself by assumption. Bare foreign adatoms that are under 1e-20 a site name no solid, unless the face also holds islands of them, or bare carbon chains.", "crowding": "A fragment's binding weakens as in DFT's layers of it, or of one with the same two or more atoms other than H, and steeply beyond the densest, which a small cell can make too sharp for a large ligand. Any other, and NH3, is raised by the layer's spreading pressure times its van der Waals footprint, and if it's volatile by at most its binding. Any attraction in DFT's layers is left out, unless single atoms gather into islands. A gas with a calculated vapour pressure counts as volatile above 1e-4 Pa, a sharp switch that can itself start or stop the growth. Only this cycle's own layers lend their curves, so another cycle on this face may crowd the same fragment differently. A molecule that may lie on top of the layer takes almost no room, so one that evaporates slowly can pile up past a layer. A metal complex's saddle is raised as its reactants are, and any other by the mean of its two sides. There are no hydrogen bonds between unlike species, so NH3 and H2O are hindered too much. In 5678 of our rev-vdW-DF2 calculations of a fragment or a saddle in a layer of another, made after this rule was chosen, the mean rise was 0.52 eV, and 0.80 eV by this rule, whose mean error was 0.50 eV (77% of the rises' mean size). 40% of those layers were of O, CO, Cl or F, and 75% on pure metals. A full layer can jam, since a step's products need their whole size in it, which can give a false lack of growth. Growth can be very sensitive to those sizes: making one residue 7% smaller cut one cycle's a hundredfold, and giving fragments that differ only in H their own sizes, in place of one, moved some onsets by over 200 K, in several functionals alike. The model also assumes that H crowds only H, that bare metal atoms crowd only each other, that a co-reactant's own O, N, halogen, Si, B, Al or Zn species crowd only each other (but for O beside a halide or oxide precursor), and that all the rest crowd each other. In DFT's layers those groups do crowd each other. The assumption stands in for a real layer's defects and for reactions on top of it, so the groups' amounts can add up to more than a real face holds. One further run has a single group."}, "checks_against_measurements": ["This model missed our pass mark against published processes (70% of each outcome right, and temperatures within 50 K, better than guessing their median and 75% in order). So did an earlier version, whose cases guided its changes. It ran at its own doses, on flat faces, and is fitted to no case, but wasn't built blind to any. Growth counted, self-limited or not, at any temperature that the paper tried, unless one foreign solid stayed favoured. The figures are rev-vdW-DF2's. Its new cases are too few for a pass. Of 6 processes that grew the metal, it grew it in 3, but all of those are just old cases with one more dose. In 6 that grew an oxide or a nitride, it grew no metal, but nothing else either. For 7 precursors, its temperatures of decomposition were a mean 219 K from the published ones (42% of the absolute temperature; +162 K with its sign), or 120 K (23%; +40 K) if their carbon can become graphite, against 85 K for guessing their median. Many of the published ones are only upper bounds, and one is disputed. On the old cases, which are no test of the changes, it grew the metal in 19 of the 24 that did (RPBE in 4, and rev-vdW-DF2 in 2 if every adsorbate crowds every other), and wrongly in 3 of the 11 that didn't. It was off by 78 K (16%; +58 K) in 18 lowest reported temperatures of growth, against 47 K for guessing, and by 267 K (50%; +255 K) in 8 of decomposition, or 126 K (24%; +37 K) with graphite, against 86 K. Temperatures outside 50 to 650 °C count as those ends, and without graphite 9 of the 15 precursors didn't decompose below 650 °C. Most of the processes that grew the metal burn the ligands of Ru, Rh or Ir, and none confirms the model's growth from a chloride, or of a silicide or an aluminide.", "Against the tabulated enthalpies of 26 whole reactions of 12 precursors (halides, carbonyls and RuO₄), for each molecule of precursor, the mean absolute error was 1.57 eV (47% of the mean size) in rev-vdW-DF2, 1.59 (47%) in r²SCAN+rVV10, 1.94 (57%) in optB88-vdW and 1.76 (52%) in RPBE. Every one was too far uphill in every method, so the methods' spread doesn't show this error. VASP repeated three of them in all but RPBE, and was a further 0.05 to 0.36 eV uphill (2% to 13% of the error). In rev-vdW-DF2, 93 differences between them of over 0.3 eV (5.1 on average) were 15% off, and 95% had the right sign. So rev-vdW-DF2 missed our pass mark (0.5 eV and 15%). For 3 that burn two precursors' ligands, the mean absolute error was 5.53 eV (8.9% of the mean size) in rev-vdW-DF2, 4.46 (7.1%) in r²SCAN+rVV10, 5.67 (9.1%) in optB88-vdW and 4.88 (7.8%) in RPBE. So rev-vdW-DF2 missed our pass mark (the same).", "Against 15 barriers of small molecules on Ru, Rh, Ir and NiAl, derived from measurements (three are those of functionals that match molecular beams, one of them RPBE), the mean absolute error was 0.41 eV (46% of the mean size) in rev-vdW-DF2, 0.50 (55%) in r²SCAN+rVV10, 0.35 (39%) in optB88-vdW and 0.16 (18%) in RPBE. On average rev-vdW-DF2 put the 7 from the gas 0.56 eV (77%) too low, the 5 splittings on the surface 0.29 eV (31%) too low and the 3 recombinations 0.28 eV (22%) too high. In rev-vdW-DF2, 29 differences between them of over 0.2 eV (0.87 on average) were 58% off, and 86% had the right sign. So rev-vdW-DF2 missed our pass mark (0.2 eV and 25%, with differences under 50% off and 85% right in sign). RPBE met it. Trends between faces are barely tested. No measured case had a halogen, a precursor or a large ligand, or was on Mo or a silicide.", "Against 9 binding energies of H, O and small molecules on Ru, Rh and Ir, derived from measurements, the mean absolute error was 0.33 eV (29% of the mean size) in rev-vdW-DF2, 0.49 (43%) in r²SCAN+rVV10, 0.33 (29%) in optB88-vdW and 0.29 (25%) in RPBE. In rev-vdW-DF2, all of them were too strong. RPBE's error is mostly that of NH₃ and two alkanes, which it binds too weakly or not at all. In rev-vdW-DF2, 7 differences between them of over 0.2 eV (0.61 on average) were 25% off, and 100% had the right sign. So rev-vdW-DF2 missed our pass mark (0.2 eV and 25%, with differences under 50% off and 85% right in sign). Trends between faces are barely tested. No measured case had a halogen, a precursor or a large ligand, or was on Mo or a compound."], "this_network": {"fragments": 54, "steps": {"with a saddle": 84, "with no saddle on their lowest proposed path": 1, "with an estimated top": 1, "dropped, since a fragment of theirs falls apart by itself": 1}, "layers": 14}, "how_steps_are_given": "Each functional's list is the reaction energy and the barrier (electronic, in eV), and log10 of the rate constant per second at 200, 300 and 400 °C. All are for the bare face, and count from reactants that lie apart, so crowding changes them. A rate is the constant times each reactant's coverage, and a landing's is for one site at its dose's pressure. The bonds and the prefactor are rev-vdW-DF2's, and the prefactor goes with the electronic barrier at 300 °C. The lists of fastest steps rank only scissions, chosen transfers and desorption, and not additions or most other reverse steps, which may be faster.", "cycle": {"simulation": "rev-vdW-DF2's at 275 °C", "outcome": "unlimited growth, with solid C favoured", "its last cycle's balance for each Pt atom, to two figures, without traces but with side reactions, which an endless supply of gas can make huge": "Pt(CH3)2(CO)2(g) + 0.5 Si2H6(g) → PtSi(s) + 0.19 C2H4(g) + 2 CO(g) + 1.7 H2(g) + 1.6 CH3(g)", "doubt": "For its gases to leave at 275 °C, the model's crowding has to weaken their binding: CH3's by at least 1.0 eV. On a real face they may stay, or react in another way.", "route": "One closed route along that cycle's net flows, for one unit of PtSi. Others run beside it, so its net reaction needn't be the balance.", "net": {"reaction": "Pt(CH3)2(CO)2(g) + 1/2 Si2H6(g) → PtSi(s) + 2 CO(g) + 3/2 H2(g) + 2 CH3(g)", "electronic energy, and free energy at 200, 300 and 400 °C with each gas at 1 bar, in eV": {"rev-vdW-DF2": [2.58, -0.24, -0.74, -1.25], "r²SCAN+rVV10": [2.22, -0.59, -1.1, -1.6], "optB88-vdW": [2.6, -0.22, -0.73, -1.23], "RPBE": [2.7, -0.12, -0.62, -1.13]}, "agreement": "The functionals agree on the sign at 300 °C, where they differ by up to 0.48 eV, or 60% of its mean size.", "by_other_methods": {"about": "Enthalpy at 298 K, partly from measurement. The gases and the solid's free atoms are in each method, in Gaussians, with rev-vdW-DF2's vibrations. The atoms condense by their elements' measured enthalpies of sublimation (CRC Handbook, 2000), and a compound forms from its elements in rev-vdW-DF2. It has no spin–orbit coupling, whose lowering of a heavy atom would put deposition further downhill. No rate or simulation uses it. Against the tabulated enthalpies of 12 reductions of gaseous halides and oxides by H₂, the mean absolute error was 0.46 eV (20% of the mean size) in ωB97M-V, 0.55 (23%) in ωB97M(2) and 0.35 (15%) in CCSD(T). So ωB97M-V missed our pass mark (0.5 eV and 15%). On the 26 reactions by which the slabs' methods were checked, the mean absolute error was 0.72 eV (21% of the mean size) in ωB97M-V, 0.85 (25%) in ωB97M(2) and 0.32 (9.4%) in CCSD(T). On the 3 that burn ligands, the mean absolute error was 1.68 eV (2.7% of the mean size) in ωB97M-V, 1.68 (2.7%) in ωB97M(2) and 0.32 (2.1%) in CCSD(T) (on the 1 that gave a value). No scored case had Rh or Ir.", "enthalpy_at_25_°C_eV": {"CCSD(T)": 1.44, "ωB97M-V": 1.26, "ωB97M(2)": 1.76}}}, "doses": [{"dose": "Pt(CH3)2(CO)2", "sum": "Pt(CH3)2(CO)2(g) + Si* → PtSi(s) + 2 CO(g) + 2 CH3(g)", "steps": [{"step": "Pt(CH3)2(CO)2(g) → Pt(CH3)2(CO)2*", "rev-vdW-DF2": [-1.35, 0.0, 3.7, 3.6, 3.6], "r²SCAN+rVV10": [-1.64, 0.0, 3.7, 3.6, 3.6], "optB88-vdW": [-1.43, 0.0, 3.7, 3.6, 3.6], "RPBE": [-0.2, 0.0, 0.4, 0.3, 0.2]}, {"step": "Pt(CH3)2(CO)2* → Pt(CH3)(CO)2* + CH3*, with no saddle by assumption", "note": "Many starts of Pt(CH3)2(CO)2* fell apart as they relaxed on the learned potential PET-MAD, so the simulation lets it split and rejoin with no saddle, beside any path that has one. DFT didn't test that.", "reaction_energy_eV": {"rev-vdW-DF2": -1.43, "r²SCAN+rVV10": -1.62, "optB88-vdW": -1.37, "RPBE": -1.56}}, {"step": "Pt(CH3)(CO)2* → Pt(CO)2* + CH3*", "rev-vdW-DF2": [-1.66, 0.11, 11.9, 12.1, 12.2], "r²SCAN+rVV10": [-1.92, 0.06, 12.4, 12.5, 12.5], "optB88-vdW": [-1.59, 0.16, 11.3, 11.6, 11.8], "RPBE": [-1.69, 0.19, 11.1, 11.4, 11.6], "bonds_at_the_saddle": "Pt–C 2.31 Å", "log10_prefactor": 13.1}, {"step": "Pt(CO)2* → Pt(CO)* + CO*", "rev-vdW-DF2": [0.31, 0.62, 5.8, 6.9, 7.7], "r²SCAN+rVV10": [0.28, 0.75, 4.4, 5.8, 6.7], "optB88-vdW": [0.3, 0.6, 6.0, 7.1, 7.9], "RPBE": [0.2, 0.75, 4.4, 5.8, 6.7], "bonds_at_the_saddle": "Pt–C 2.75 Å", "log10_prefactor": 12.4}, {"step": "Pt(CO)* → Pt* + CO*", "rev-vdW-DF2": [1.42, 1.52, -3.3, -0.5, 1.4], "r²SCAN+rVV10": [1.51, 1.63, -4.5, -1.5, 0.6], "optB88-vdW": [1.4, 1.51, -3.3, -0.5, 1.4], "RPBE": [1.72, 1.84, -6.7, -3.4, -1.0], "bonds_at_the_saddle": "Pt–C 2.82 Å", "log10_prefactor": 12.8}, {"step": "CO* → CO(g)", "times": "2", "rev-vdW-DF2": [0.64, 0.64, 9.2, 10.2, 10.9], "r²SCAN+rVV10": [0.78, 0.78, 7.7, 9.0, 9.9], "optB88-vdW": [0.61, 0.61, 9.5, 10.5, 11.1], "RPBE": [0.34, 0.34, 12.4, 12.8, 13.1], "log10_prefactor": 15.9}, {"step": "CH3* → CH3(g)", "times": "2", "rev-vdW-DF2": [3.03, 3.03, -14.7, -9.3, -5.6], "r²SCAN+rVV10": [3.08, 3.08, -15.2, -9.8, -6.0], "optB88-vdW": [2.99, 2.99, -14.3, -9.0, -5.3], "RPBE": [2.65, 2.65, -10.7, -6.0, -2.8], "log10_prefactor": 17.3}, {"step": "Pt* → Pt(s)", "reaction_energy_eV": {"rev-vdW-DF2": -0.51, "r²SCAN+rVV10": -0.51, "optB88-vdW": -0.49, "RPBE": -0.42}}, {"step": "Pt(s) + Si* → PtSi(s)", "reaction_energy_eV": {"rev-vdW-DF2": -1.54, "r²SCAN+rVV10": -1.6, "optB88-vdW": -1.52, "RPBE": -1.53}}]}, {"dose": "Si2H6", "sum": "1/2 Si2H6(g) → 3/2 H2(g) + Si*", "steps": [{"step": "Si2H6(g) → Si2H6*", "times": "1/2", "rev-vdW-DF2": [-0.35, 0.0, 5.0, 5.0, 4.9], "r²SCAN+rVV10": [-0.37, 0.0, 5.0, 5.0, 4.9], "optB88-vdW": [-0.44, 0.0, 5.0, 5.0, 4.9], "RPBE": [0.22, 0.22, 0.3, 1.0, 1.5]}, {"step": "Si2H6* → SiH3SiH2* + H*", "times": "1/2", "rev-vdW-DF2": [-1.4, 0.25, 9.8, 10.1, 10.4], "r²SCAN+rVV10": [-1.71, 0.18, 10.5, 10.7, 10.9], "optB88-vdW": [-1.34, 0.33, 9.0, 9.5, 9.8], "RPBE": [-1.36, 0.28, 9.5, 9.9, 10.2], "bonds_at_the_saddle": "Si–H 1.71 Å", "log10_prefactor": 12.3}, {"step": "SiH3SiH2* → SiH2* + SiH3*", "times": "1/2", "rev-vdW-DF2": [-0.44, 0.71, 5.1, 6.4, 7.4], "r²SCAN+rVV10": [-0.54, 0.79, 4.4, 5.8, 6.8], "optB88-vdW": [-0.37, 0.82, 4.1, 5.5, 6.6], "RPBE": [-0.27, 0.89, 3.3, 4.9, 6.1], "bonds_at_the_saddle": "Si–Si 2.64 Å", "log10_prefactor": 12.7}, {"step": "SiH3* → SiH2* + H*", "times": "1/2", "rev-vdW-DF2": [-0.28, 0.72, 4.3, 5.6, 6.5], "r²SCAN+rVV10": [-0.41, 0.74, 4.1, 5.4, 6.3], "optB88-vdW": [-0.21, 0.81, 3.4, 4.8, 5.8], "RPBE": [-0.11, 0.95, 1.8, 3.5, 4.7], "bonds_at_the_saddle": "Si–H 1.77 Å", "log10_prefactor": 11.9}, {"step": "SiH2* → SiH* + H*", "rev-vdW-DF2": [-0.39, 0.61, 7.3, 8.3, 9.0], "r²SCAN+rVV10": [-0.42, 0.65, 6.9, 8.0, 8.7], "optB88-vdW": [-0.35, 0.68, 6.6, 7.7, 8.5], "RPBE": [-0.4, 0.62, 7.3, 8.3, 9.0], "bonds_at_the_saddle": "Si–H 1.89 Å", "log10_prefactor": 13.7}, {"step": "SiH* → Si* + H*", "rev-vdW-DF2": [-0.32, 0.44, 9.1, 9.8, 10.3], "r²SCAN+rVV10": [-0.53, 0.49, 8.6, 9.4, 9.9], "optB88-vdW": [-0.29, 0.46, 8.8, 9.6, 10.1], "RPBE": [-0.44, 0.46, 8.8, 9.6, 10.1], "bonds_at_the_saddle": "Si–H 1.93 Å", "log10_prefactor": 13.6}, {"step": "2 H* → H2*", "times": "3/2", "rev-vdW-DF2": [1.23, 1.66, -3.5, -0.6, 1.4], "r²SCAN+rVV10": [1.59, 1.9, -6.1, -2.7, -0.3], "optB88-vdW": [1.2, 1.7, -4.0, -1.0, 1.1], "RPBE": [1.2, 1.7, -3.9, -0.9, 1.2], "bonds_at_the_saddle": "H–H 0.98 Å", "log10_prefactor": 14.0}, {"step": "H2* → H2(g)", "times": "3/2", "rev-vdW-DF2": [0.05, 0.05, 11.8, 11.7, 11.6], "r²SCAN+rVV10": [0.05, 0.05, 11.8, 11.8, 11.7], "optB88-vdW": [0.07, 0.07, 11.6, 11.5, 11.5], "RPBE": [-0.01, 0.0, 12.4, 12.3, 12.1], "log10_prefactor": 12.2}]}]}, "competing_reactions": {"fastest_steps_of_each_reactant_and_ligand": {"Pt(CH3)2(CO)2*": [{"step": "Pt(CH3)2(CO)2* → Pt(CH3)(CO)2* + CH3*, with no saddle by assumption", "values": "as above"}, {"step": "Pt(CH3)2(CO)2* → Pt(CH3)(CO)2* + CH3*", "rev-vdW-DF2": [-1.43, 0.29, 9.1, 9.6, 10.0], "r²SCAN+rVV10": [-1.62, 0.26, 9.5, 9.9, 10.3], "optB88-vdW": [-1.37, 0.35, 8.5, 9.1, 9.6], "RPBE": [-1.56, 0.44, 7.5, 8.3, 8.8], "bonds_at_the_saddle": "Pt–C 2.28 Å", "log10_prefactor": 12.2}, {"step": "Pt(CH3)2(CO)2* → Pt(CH3)2(CO)* + CO*", "rev-vdW-DF2": [0.02, 0.52, 7.6, 8.5, 9.2], "r²SCAN+rVV10": [-0.12, 0.4, 8.8, 9.5, 10.0], "optB88-vdW": [0.14, 0.61, 6.7, 7.8, 8.5], "RPBE": [-0.05, 0.62, 6.5, 7.6, 8.4], "bonds_at_the_saddle": "Pt–C 2.47 Å", "log10_prefactor": 13.1}, {"step": "Pt(CH3)2(CO)2* → Pt(CH3)2(CO)2(g)", "rev-vdW-DF2": [1.35, 1.35, 4.1, 6.4, 8.0], "r²SCAN+rVV10": [1.64, 1.64, 0.9, 3.8, 5.8], "optB88-vdW": [1.43, 1.43, 3.1, 5.6, 7.4], "RPBE": [0.2, 0.2, 13.0, 13.1, 13.1], "log10_prefactor": 18.2}], "Si2H6*": [{"step": "Si2H6* → Si2H6(g)", "rev-vdW-DF2": [0.35, 0.35, 11.6, 12.1, 12.4], "r²SCAN+rVV10": [0.37, 0.37, 11.4, 11.9, 12.2], "optB88-vdW": [0.44, 0.44, 10.6, 11.3, 11.7], "RPBE": [-0.22, 0.0, 13.0, 13.1, 13.1], "log10_prefactor": 15.2}, {"step": "Si2H6* → SiH3SiH2* + H*", "values": "as above"}, {"step": "Si2H6* → 2 SiH3*", "rev-vdW-DF2": [-1.56, 0.55, 6.4, 7.4, 8.1], "r²SCAN+rVV10": [-1.85, 0.48, 7.1, 8.0, 8.6], "optB88-vdW": [-1.5, 0.64, 5.4, 6.5, 7.4], "RPBE": [-1.53, 0.73, 4.5, 5.8, 6.7], "bonds_at_the_saddle": "Si–Si 2.54 Å", "log10_prefactor": 12.2}], "CH3*": [{"step": "CH3* → CH2* + H*", "rev-vdW-DF2": [0.87, 1.88, -6.5, -3.2, -0.9], "r²SCAN+rVV10": [0.83, 2.0, -7.8, -4.3, -1.8], "optB88-vdW": [0.9, 1.95, -7.2, -3.8, -1.4], "RPBE": [1.0, 2.07, -8.6, -4.9, -2.3], "bonds_at_the_saddle": "C–H 1.79 Å", "log10_prefactor": 13.3}, {"step": "CH3* → CH3(g)", "values": "as above"}], "CO*": [{"step": "CO* → CO(g)", "values": "as above"}, {"step": "CO* → C* + O*", "rev-vdW-DF2": [0.87, 2.24, -11.6, -7.5, -4.7], "r²SCAN+rVV10": [0.71, 2.41, -13.4, -9.0, -6.0], "optB88-vdW": [0.82, 2.19, -11.1, -7.1, -4.3], "RPBE": [1.08, 2.52, -14.6, -10.0, -6.7], "bonds_at_the_saddle": "C–O 2.20 Å", "log10_prefactor": 12.2}]}, "the_precursor_alone": {"about": "One dose and purge of the precursor on the clean face at 400 °C, in rev-vdW-DF2's simulation.", "gases_given_off_less_taken_up_per_nm2": {"CO(g)": 21, "Pt(CH3)2(CO)2(g)": -10, "C2H4(g)": 6.4, "H2(g)": 6.2, "CH3(g)": 3.8, "CH4(g)": 0.091, "C2H2(g)": 0.0059}, "left_on_each_nm2": {"CH3*": 4.2, "Pt*": 2.9, "H*": 0.19}, "one_of_its_routes": "Pt(CH3)2(CO)2(g) → Pt* + 2 CO(g) + 2 CH3(g)", "steps": [{"step": "Pt(CH3)2(CO)2(g) → Pt(CH3)2(CO)2*", "values": "as above"}, {"step": "Pt(CH3)2(CO)2* → Pt(CH3)(CO)2* + CH3*, with no saddle by assumption", "values": "as above"}, {"step": "Pt(CH3)(CO)2* → Pt(CO)2* + CH3*", "values": "as above"}, {"step": "Pt(CO)2* → Pt(CO)* + CO*", "values": "as above"}, {"step": "Pt(CO)* → Pt* + CO*", "values": "as above"}, {"step": "CO* → CO(g)", "times": "2", "values": "as above"}, {"step": "CH3* → CH3(g)", "times": "2", "values": "as above"}]}, "by_thermodynamics": {"about": "Each reactant's most favourable overall reaction by itself or with the film, whatever its rate, among the calculated solids and this network's gases, by rev-vdW-DF2's free energy at 300 °C.", "Pt(CH3)2(CO)2": {"reaction": "3 PtSi(s) + Pt(CH3)2(CO)2(g) → 2 Pt2Si(s) + SiO2(s) + 5/2 C(s) + 3/2 CH4(g)", "electronic energy, and free energy at 200, 300 and 400 °C with each gas at 1 bar, in eV": {"rev-vdW-DF2": [-7.84, -7.34, -7.24, -7.14], "r²SCAN+rVV10": [-8.69, -8.19, -8.09, -7.99], "optB88-vdW": [-8.12, -7.62, -7.52, -7.42], "RPBE": [-6.41, -5.91, -5.82, -5.71]}, "agreement": "The functionals agree on the sign at 300 °C, where they differ by up to 2.27 eV, or 32% of its mean size."}, "Si2H6": {"reaction": "Si2H6(g) → 2 Si(s) + 3 H2(g)", "electronic energy, and free energy at 200, 300 and 400 °C with each gas at 1 bar, in eV": {"rev-vdW-DF2": [-0.58, -1.56, -1.74, -1.92], "r²SCAN+rVV10": [-0.48, -1.46, -1.64, -1.82], "optB88-vdW": [-0.52, -1.49, -1.67, -1.86], "RPBE": [-0.12, -1.1, -1.28, -1.46]}, "agreement": "The functionals agree on the sign at 300 °C, where they differ by up to 0.46 eV, or 29% of its mean size."}}, "decomposition_in_the_gas": {"method": "Single points in Gaussian bases in our DFT code, on PBE0-D3(BJ) structures, for the single steps that a search with the learned potential OrbMol-v2 found likeliest. Saddles have transition-state theory's rates, and bonds that break without one a ceiling, from rejoining at every collision. The rates are for 10 Pa of the vapour in 100 Pa of N2, and are forward ones alone, so less is lost where the products rejoin. Surfaces, chains and routes of several steps aren't counted, and can be far faster. Against 5 measured rates of silanes' and aluminium alkyls' eliminations at high pressure, the rates were off by a mean factor of 18.1 in ωB97M-V, 19.8 in PBE0-D3(BJ) and 86.0 in r²SCAN-D4. As free-energy barriers, in ωB97M-V, 8 differences between them of over 0.2 eV (0.68 on average) were 29% off, and 100% had the right sign. So ωB97M-V missed our pass mark (tenfold, with differences under 50% off and 85% right in sign). No transition metal's rate was checked, nor the slowing at low pressure. These rates aren't in the simulation.", "Pt(CH3)2(CO)2": {"fastest_at_400_°C": "Pt(CH3)2(CO)2 → Pt(CH3)2(CO) + CO", "log10 of a ceiling on the calculated channels' forward rate per second at 200, 300 and 400 °C": {"ωB97M-V": [2.3, 4.1, 5.1], "PBE0-D3(BJ)": [1.0, 3.3, 4.6], "r²SCAN-D4": [0.5, 3.0, 4.4], "ωB97M(2)": [1.6, 3.6, 4.8], "CCSD(T)": [2.5, 4.2, 5.2]}}, "Si2H6": {"fastest_at_400_°C": "Si2H6 → SiH4 + SiH2", "doubts": ["Some of these results are doubtful; see the notes after them."], "log10 of the calculated channels' forward rate per second at 200, 300 and 400 °C": {"ωB97M-V": [-7.6, -3.8, -1.2], "PBE0-D3(BJ)": [-9.8, -5.4, -2.5], "r²SCAN-D4": [-9.9, -5.5, -2.6], "ωB97M(2)": [-8.0, -4.1, -1.5], "CCSD(T)": [-8.0, -4.1, -1.5]}, "notes_on_the_results": {"doubts": ["This molecule is one of the check's. At 327 °C and high pressure, ωB97M-V's rate for single molecules is 25 times too fast."]}}}}, "simulated_growth": {"about": "Simulated every 25 °C. Growth is the metal's atoms a nm² in the last cycle, and counts from 0.15. It's unlimited, as in chemical vapour deposition, if it's over 30 or if a dose of the precursor by itself still deposits over a quarter as much after 200 to 1,900 s of it, on the shared steps, which lack any traps or routes that this cycle's add. That deposit may then still be changing, by tenfold or more. What one reactant deposits otherwise is named at about that share, and etching is a net loss of the metal. Such rates assume an endless supply of gas. Self-limited growth needn't be saturated, since the cycle may clear the residues that stop a reactant by itself. A window is where growth is self-limited, the metal's share of the deposit is within 9 at.% of the film's, the precursor doesn't go on depositing with its residues, and no foreign solid is named. One is named only if it's favoured at the end of every dose (in unlimited growth, of the precursor's), among the elements and the incomplete set of compounds, nearly all binary, that were calculated. The face also has to hold over one atom a nm² of each of its foreign elements, even if only in whole ligands, so a solid may be favoured within a window too. Of several, the one that gains most for each of its atoms is named, though another may be more stable. All four functionals put every checked deposition from a halide, a carbonyl or RuO4 too far uphill, by about half of its enthalpy's mean size, so a lack of growth, or etching, may be false even where they agree.", "doubt": "Any metal from the precursor by itself grows at this compound face's rates, though it would soon cover the face, so such growth may be false. The precursor's carbon has no sink in the model's main runs, so any that stays shuts the face, and limits the growth by assumption. A lack of deposition by the precursor alone, or a window's upper end, is therefore no sign that it's stable. In the other limit, if its carbon can also become graphite with no barrier, which may be too easy, the precursor alone first goes on depositing at 275 °C in rev-vdW-DF2. Only bare C atoms and chains become graphite, so any other fragments can jam the face, and delay that by over 100 K. Near or below the simulated amounts of Si*, DFT's layers rebuild the face or react, so their saturation is unsure, and a real face may go on reacting.", "rev-vdW-DF2": {"outcomes": {"50 to 125 °C": "no growth of PtSi", "150 to 200 °C": "no growth of PtSi, with solid SiO2 favoured", "225 °C": "no growth of PtSi, with solid C favoured", "250 °C": "no growth of PtSi, with solid SiC favoured", "275 to 650 °C": "unlimited growth, with solid C favoured"}, "°C": [100, 150, 200, 250, 300, 350, 400], "Pt in a cycle": [0, 0, 0.011, 0.074, 0.92, 2.7, 9.4], "Si in a cycle": [0, 0, 0.011, 0.074, 0.92, 2.7, 9.4], "Pt from the precursor alone, with no sink for its carbon": [0, 0, 0.006, 0.072, 0.95, 2.9, 11], "Pt from the precursor alone, if its residues can form solids, and its carbon graphite, with no barrier": [0, 0, 0.006, 0.072, 0.95, 2.9, 11], "C left in broken ligands by its first dose": [0, 0, 0, 0, 0, 0, 0], "at_250_°C_where_the_cycles_give_no_growth": {"left_on_each_nm2": {"Si*": 16, "CH3*": 4.9, "H*": 2.6, "Pt(CO)*": 0.18}, "most_limiting_step": "CH3* → CH3(g), in the dose and purge of Pt(CH3)2(CO)2. Its barrier on the bare face is 3.03 eV. Made ten times faster both ways, it raises the growth a few cycles later from 0.074 to 0.28, the most of 19 tried that pile up no residue. Over the last 20 of 200 more cycles the mean growth is 0.31 with that haste, and 0.074 without."}}, "r²SCAN+rVV10": {"outcomes": {"50 to 100 °C": "no growth of PtSi", "125 to 225 °C": "no growth of PtSi, with solid SiO2 favoured", "250 °C": "no growth of PtSi, with solid SiC favoured", "275 to 650 °C": "unlimited growth, with solid C favoured"}, "°C": [100, 150, 200, 250, 300, 350, 400], "Pt in a cycle": [0, 0, 0, 0.15, 2.5, 5.7, 13], "Si in a cycle": [0, 0, 0, 0.15, 2.5, 5.7, 13], "Pt from the precursor alone, with no sink for its carbon": [0, 0, 0, 0, 1.1, 5.6, 14], "Pt from the precursor alone, if its residues can form solids, and its carbon graphite, with no barrier": [0, 0, 0, 0, 1.1, 5.6, 14], "C left in broken ligands by its first dose": [0, 0, 0, 0, 0, 0, 0], "at_250_°C_where_the_cycles_give_no_growth": {"left_on_each_nm2": {"Si*": 16, "Pt(CO)*": 5.3, "H*": 5.1, "CH3*": 0.5}, "most_limiting_step": "Pt(CO)* → Pt* + CO*, in the dose and purge of Si2H6. Its barrier on the bare face is 1.63 eV. Made ten times faster both ways, it raises the growth a few cycles later from 0.15 to 0.65, the most of 15 tried that pile up no residue. Over the last 20 of 200 more cycles the mean growth is 0.5 with that haste, and 0.15 without. It makes a bare adatom, which real growth may not need."}}, "optB88-vdW": {"outcomes": {"50 to 150 °C": "no growth of PtSi", "175 to 200 °C": "no growth of PtSi, with solid SiO2 favoured", "225 °C": "no growth of PtSi, with solid C favoured", "250 °C": "no growth of PtSi, with solid SiC favoured", "275 to 650 °C": "unlimited growth, with solid C favoured"}, "°C": [100, 150, 200, 250, 300, 350, 400], "Pt in a cycle": [0, 0, 0.013, 0.11, 1.3, 3.9, 11], "Si in a cycle": [0, 0, 0.013, 0.11, 1.3, 3.9, 11], "Pt from the precursor alone, with no sink for its carbon": [0, 0, 0.007, 0.11, 1.3, 3.9, 11], "Pt from the precursor alone, if its residues can form solids, and its carbon graphite, with no barrier": [0, 0, 0.007, 0.11, 1.3, 3.9, 11], "earlier_cycles_that_did_grow_where_the_last_doesn't,_if_ten_or_more": {"250 °C": 10}, "C left in broken ligands by its first dose": [0, 0, 0, 0, 0, 0, 0], "at_250_°C_where_the_cycles_give_no_growth": {"left_on_each_nm2": {"Si*": 13, "CH3*": 4.8, "H*": 4.1, "Pt(CO)*": 0.24}, "most_limiting_step": "CH3* → CH3(g), in the dose and purge of Pt(CH3)2(CO)2. Its barrier on the bare face is 2.99 eV. Made ten times faster both ways, it raises the growth a few cycles later from 0.11 to 0.48, the most of 15 tried that pile up no residue. Over the last 20 of 200 more cycles the mean growth is 0.51 with that haste, and 0.11 without."}}, "RPBE": {"outcomes": {"50 to 200 °C": "no growth of PtSi", "225 to 300 °C": "no growth of PtSi, with solid C favoured", "325 to 525 °C": "unlimited growth, with solid C favoured", "550 to 650 °C": "unlimited growth"}, "°C": [100, 150, 200, 250, 300, 350, 400], "Pt in a cycle": [0, 0, 0, 0, 0.058, 0.56, 0.79], "Si in a cycle": [0, 0, 0, 0, 0.058, 0.56, 0.79], "Pt from the precursor alone, with no sink for its carbon": [0, 0, 0, 0, 0.019, 0.33, 1.4], "Pt from the precursor alone, if its residues can form solids, and its carbon graphite, with no barrier": [0, 0, 0, 0, 0.019, 0.33, 1.4], "C left in broken ligands by its first dose": [0, 0, 0, 0, 0, 0, 0], "at_300_°C_where_the_cycles_give_no_growth": {"left_on_each_nm2": {"Si*": 10, "Pt(CO)*": 6.0, "H*": 0.7}, "most_limiting_step": "Pt(CO)* → Pt* + CO*, in the dose and purge of Si2H6. Its barrier on the bare face is 1.84 eV. Made ten times faster both ways, it raises the growth a few cycles later from 0.058 to 0.45, the most of 16 tried that pile up no residue. Over the last 20 of 200 more cycles the mean growth is 0.38 with that haste, and 0.058 without. It makes a bare adatom, which real growth may not need."}}, "rev-vdW-DF2, if every adsorbate crowds every other": {"50 to 225 °C": "no growth of PtSi", "250 °C": "no growth of PtSi, with solid C favoured", "275 to 650 °C": "unlimited growth, with solid C favoured"}}, "one_simulated_cycle": {"about": "Cycle 21 of rev-vdW-DF2's simulation at 275 °C, on each nm². Only the largest amounts are given.", "doses": [{"dose": "Pt(CH3)2(CO)2", "gases_given_off_less_taken_up": {"CH3(g)": 0.47, "CO(g)": 0.43, "Pt(CH3)2(CO)2(g)": -0.29, "H2(g)": 0.13, "C2H4(g)": 0.054}, "left_after_its_purge": {"Si*": 16, "CH3*": 4.8, "H*": 2.1, "Pt(CO)*": 0.23}, "change_in_solids": {"PtSi(s)": 0.14}}, {"dose": "Si2H6", "gases_given_off_less_taken_up": {"H2(g)": 0.36, "CO(g)": 0.15, "Si2H6(g)": -0.14}, "left_after_its_purge": {"Si*": 16, "CH3*": 4.8, "H*": 2.2, "Pt(CO)*": 0.08}, "change_in_solids": {"PtSi(s)": 0.15}}]}, "simulated_window_up_to_400_°C": {"rev-vdW-DF2": "none", "r²SCAN+rVV10": "none", "optB88-vdW": "none", "RPBE": "none", "agreement": "No functional has one.", "rev-vdW-DF2, if every adsorbate crowds every other": "none"}}